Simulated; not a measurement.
{"formula": "GdRh2Si2", "space_group": "I4/mmm", "property": "relaxed structure and ground state", "method": {"name": "r²SCAN", "program": "VASP 6.6.1", "in_general": "The crystal is relaxed with density functional theory in VASP, a plane-wave PAW code, using r²SCAN, a meta-GGA functional, with spin. DFT starts from a learned potential's guess (PET-MAD or PET-OMat) where that lies near the starting structure, and from the starting structure too where the guess goes far. A few collinear magnetic orders are tried wherever a moment survives, and the relaxation keeps the starting symmetry unless such an order lowers it. All this is at 0 K, for perfectly ordered crystals, without zero-point energy, spin–orbit coupling, a Hubbard U or long-range dispersion forces. VASP gives the energies, forces and stresses, and our own optimiser moves the atoms and the cell, with the stress corrected for the finite cutoff."}, "values": {"volume_Å3_per_atom": 16.43, "density_g_per_cm3": 8.47, "formation_energy_eV_per_atom": -1.168, "cohesive_energy_eV_per_atom": 6.01, "band_gap_eV": 0.0, "magnetic_order": "antiferromagnetic", "net_spin_moment_μB_per_formula_unit": 0.0, "largest_atomic_spin_moment_μB": 7.14}, "structure": {"cell": {"a": 4.051, "c": 10.015}, "sites": [["Gd", "2a", 0, 0, 0], ["Rh", "4d", 0, 0.5, 0.25], ["Si", "4e", 0, 0, 0.3765]], "relaxed_in": "r²SCAN", "starting_structure": "a calculated one from the Materials Project", "before_relaxation": {"space_group": "I4/mmm", "cell": {"a": 4.054, "c": 10.013}, "sites": [["Gd", "2a", 0, 0, 0], ["Rh", "4d", 0, 0.5, 0.25], ["Si", "4e", 0, 0, 0.3769]]}}, "notes_on_the_results": {"notes": ["Relaxed GdRh₂Si₂: space group I4/mmm, 5 atoms in the primitive cell, 16.43 Å³ per atom, 8.47 g/cm³", "Neighbours: Gd has 8 Si at 3.12 Å and 8 Rh at 3.22 Å. Rh has 4 Si at 2.39 Å, 4 Rh at 2.86 Å and 4 Gd at 3.22 Å. Si has 4 Rh at 2.39 Å, 1 Si at 2.47 Å and 4 Gd at 3.12 Å.", "Formation energy: −1.168 eV per atom, from ferromagnetic hcp Gd (space group P6_3/mmc), fcc Rh (space group Fm-3m) and Si (space group Fd-3m).", "Magnetism: antiferromagnetic, with no net moment. Spins are parallel out to 5.73 Å, and opposed in all of the Gd–Gd pairs at 5.77 Å and in none at 8.10 Å. The spins form alternating (001) layers, 5.0 Å apart. The moments within atomic spheres, whose radii are about 0.4 of each atom's shortest bond and so grow with it, are Gd ±7.14 μB.", "This is the lowest state found from four collinear starts. On the structure relaxed from parallel spins, rougher runs with fewer k-points give the states these energies in meV per Gd, by the share of Gd–Gd pairs that are opposed: this order (none at 4.05 Å, none at 5.73 Å and all at 5.76 Å), −34; all at 4.05 Å, none at 5.73 Å and half at 5.76 Å, −23; parallel, 0; half at 4.05 Å, all at 5.73 Å and half at 5.76 Å, +5.4. With each relaxed and with the full k-points, this state lies 34 meV per Gd below parallel spins.", "Band gap (r²SCAN): none, so it is a metal. The density of states at the Fermi level, averaged over about 0.1 eV, is 0.24 per eV per atom."]}, "run_times": {"this_calculation": ["VASP, r²SCAN single point, 5 runs (spin-polarised): from 45 s (5 atoms, 75 k-points, light settings) to 6.2 min (10 atoms, 144 k-points, light settings) on 4 vCPUs (Intel Xeon), summing to 16 min.", "VASP, r²SCAN single point, 2 runs (10 atoms, spin-polarised): 5.3 min (144 k-points, light settings) and 6.1 min (294 k-points) on 16 vCPUs.", "The learned potential PET-OMat, finite-difference Hessian to precondition DFT's relaxation, 3 runs: from 7 s to 13 s (both of those: 5 atoms) on 4 vCPUs (AMD EPYC), summing to 29 s.", "VASP, r²SCAN relaxation, 3 runs (spin-polarised, 2 steps): from 94 s (5 atoms, 243 k-points) to 5.9 min (10 atoms, 294 k-points) on 16 vCPUs, summing to 11 min.", "VASP, r²SCAN single point with band energies (10 atoms, 294 k-points, bands at 91 k-points, spin-polarised): 7.9 min on 16 vCPUs (Intel Xeon).", "Together these used 9.3 vCPU-hours."]}}